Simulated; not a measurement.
{"formula": "Cu3Te2", "space_group": "P2_1/m", "property": "Bader charges", "method": {"name": "r²SCAN, with Bader's analysis of the density", "program": "our DFT code", "known_error": "In our tests on over 100 crystals, our DFT code's and VASP's mean charges of an element differed by 0.01 e in the median, and by about 0.3 e at most, in perchlorates, where our DFT code's match a calculation with all the electrons."}, "notes": ["Sites are numbered by element in the order of the structure's list, and are given only where an element's atoms differ by 0.05 e or more.", "A Bader charge is not an oxidation state: in a salt it's usually smaller, and in an alloy it also counts how the atoms share the space.", "Our own script averages the atoms' charges, and gives any maximum of the density on a bond between two like atoms of a non-metal or metalloid to those atoms.", "Electrons between the atoms, as in an electride, count as an atom's unless the density has a maximum there.", "The values leave out spin–orbit coupling."], "values": {"mean_charges_e": {"Cu": 0.21, "Te": -0.31}, "charges_of_unlike_sites_e": {"Cu1": 0.2, "Cu2": 0.25, "Cu3": 0.18}, "mean_basin_volumes_Å3": {"Cu": 13.0, "Te": 30.1}}, "structure": {"cell": {"a": 6.288, "b": 3.999, "c": 7.894, "beta": 90.19}, "sites": [["Cu", "2e", 0.0053, 0.25, 0.1302], ["Cu", "2e", 0.7287, 0.25, 0.3676], ["Cu", "2e", 0.994, 0.25, 0.6218], ["Te", "2e", 0.2707, 0.25, 0.879], ["Te", "2e", 0.2875, 0.25, 0.3739]], "relaxed_in": "r²SCAN", "starting_structure": "a calculated one from the Alexandria database"}, "ground_state": {"method": "r²SCAN", "program": "our DFT code", "energy_above_hull_meV_per_atom": 24, "magnetic_order": "none"}, "notes_on_the_results": {"notes": ["The remaining notes are on the crystal's structure and ground state.", "Another structure of this formula, one built by analogy with a form of Cu₃Se₂, in space group P-42_1m, lies 12 meV per atom below the crystal."]}, "run_times": {"this_property": ["Our DFT code, r²SCAN single point with Bader charges (10 atoms, 448 k-points): 16 s on 16 vCPUs (AMD EPYC)."]}}